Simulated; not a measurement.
{"formula": "Sr3P4", "space_group": "Fdd2", "property": "electric field gradients and quadrupole couplings", "method": {"name": "r²SCAN+rVV10", "program": "dft", "known_error": "In our tests on 74 crystals, 83 quadrupole couplings of various elements lay typically 10% from the measured ones, and within 25% four times in five, though small ones can be far off."}, "notes": ["The gradients are for atoms at rest. Vzz is the tensor's principal value of largest size. A coupling is the size of eQVzz/h, for the isotope's tabulated quadrupole moment Q (Stone, IAEA, INDC(NDS)-0833, 2021). A site's number counts its element's sites in the structure's order."], "caution": "The crystal's structure or ground state is in some doubt; see the notes after the results.", "values": {"sites": {"Sr1": {"Vzz_1e21_V_per_m2": 4.83, "asymmetry": 0.15, "Vzz_axis": "towards a neighbouring P", "isotope": "87Sr", "quadrupole_coupling_size_MHz": 35.6, "highest_NQR_line_MHz": 5.92}, "Sr2": {"Vzz_1e21_V_per_m2": -2.63, "asymmetry": 0.26, "Vzz_axis": "at 26° to its shortest bond (to P)", "isotope": "87Sr", "quadrupole_coupling_size_MHz": 19.4, "highest_NQR_line_MHz": 3.21}, "P1": {"Vzz_1e21_V_per_m2": -10.1, "asymmetry": 0.77}, "P2": {"Vzz_1e21_V_per_m2": 11.0, "asymmetry": 0.11}}}, "structure": {"cell": {"a": 14.26, "b": 17.33, "c": 5.832}, "sites": [["Sr", "8a", 0, 0, 0], ["Sr", "16b", 0.0021, 0.1684, 0.5048], ["P", "16b", 0.0808, 0.4988, 1.0019], ["P", "16b", 0.0915, 0.1726, 0.9947]], "relaxed_in": "r²SCAN+rVV10", "starting_structure": "a measured one from the Crystallography Open Database"}, "ground_state": {"method": "r²SCAN+rVV10", "program": "dft", "energy_above_hull_meV_per_atom": 0, "magnetic_order": "none"}, "notes_on_the_results": {"notes": ["The remaining notes are on the crystal's structure and ground state.", "At its size, the gap in r²SCAN+rVV10 is typically 20 to 40% too narrow, by our tests, and can be under half the real one."]}, "run_times": {"this_property": ["r²SCAN+rVV10 single point with electric field gradients (14 atoms, 160 k-points): 7 s on 16 vCPUs (AMD EPYC)."]}}